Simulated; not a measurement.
{"formula": "Y2IrAl", "space_group": "P2_1/m", "property": "plasma frequency and Fermi velocity", "method": {"name": "r²SCAN", "program": "The DFT code and BoltzTraP2 26.3.1", "known_error": "In our tests on 28 metals, its plasma frequencies missed the measured ones by 13% in the median and were mostly too high, most of all in the magnets Fe and FeSn, at 1.7 and 2.6 times the measured."}, "notes": ["BoltzTraP2 interpolated the bands from 801 irreducible k-points. The sums over the Fermi surface are at 300 K, without spin–orbit coupling. The plasma frequency is Drude's, unscreened. All electrons are taken to have one mean free path λ, which isn't calculated. Correlations that make electrons heavier are left out."], "values": {"plasma_frequency_eV": 3.1, "rms_fermi_velocity_1e5_m_per_s": 3.56, "resistivity_times_mean_free_path_1e-16_ohm_m2": 19.6, "lowest_plasma_frequency_eV": 2.47, "highest_plasma_frequency_eV": 4.01, "resistivity_times_mean_free_path_along_best_axis_1e-16_ohm_m2": 12.5, "resistivity_times_mean_free_path_along_worst_axis_1e-16_ohm_m2": 28.8}, "structure": {"cell": {"a": 6.08, "b": 3.834, "c": 8.545, "beta": 109.44}, "sites": [["Y", "2e", 0.1932, 0.25, 0.4046], ["Y", "2e", 0.7382, 0.25, 0.9472], ["Ir", "2e", 0.1248, 0.25, 0.7884], ["Al", "2e", 0.6482, 0.25, 0.284]], "relaxed_in": "r²SCAN", "starting_structure": "a calculated one from the Alexandria database"}, "ground_state": {"method": "r²SCAN", "program": "dft", "energy_above_hull_meV_per_atom": 85, "magnetic_order": "none"}, "notes_on_the_results": {"notes": ["The plasma frequency is 4.01 eV along b, 2.60 at 6° from the normal to the ab plane and 2.47 at 6° from a, with a root mean square of 3.10. On their own k-mesh, these sums have 0.68 states per eV and atom at the Fermi level.", "The resistivity times λ is 12.5 × 10⁻¹⁶ Ω m² along b, 26.1 normal to the ab plane and 28.8 along a, with a harmonic mean of 19.6."]}, "run_times": {"this_property": ["r²SCAN single point with band energies, 5 runs (8 atoms, 240 k-points): from 5 s (bands at 118 k-points) to 12 s (bands at 320 k-points) on 16 vCPUs (AMD EPYC), summing to 47 s.", "BoltzTraP2, band interpolation and Boltzmann transport, 3 runs (8 atoms, 7 bands): from 4 s (118 irreducible k-points) to 5 s (801 irreducible k-points) on 4 vCPUs (AMD EPYC), summing to 13 s.", "Together these used 13 vCPU-minutes."]}}